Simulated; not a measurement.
{"formula": "ZrNi", "space_group": "Cmcm", "property": "sound speeds, the Debye temperature, and rough estimates of the thermal conductivity", "method": {"name": "Christoffel's equation for sound, starting from the crystal as relaxed in optB88-vdW", "program": "VASP 6.6.1", "run_in": "optB88-vdW", "by_quantity": ["Debye temperature, longitudinal speed of sound, transverse speed of sound: optB88-vdW, from the elastic constants"], "in_general": "The elastic constants, from strained cells in the ground state's own method, give the speeds and the Debye temperature. Cahill's model gives the conductivity of a glass, and Slack's formula a rough one for the crystal, with no scattering calculated and the anharmonicity guessed from Poisson's ratio. In our test on 51 measured crystals, with r²SCAN's elastic constants, Slack's was typically off by a factor of 2.6, either way. The ground state's own program gives the stresses. Our own scripts fit the elastic constants to them, and apply the published formulas."}, "values": {"longitudinal_sound_speed_of_a_polycrystal_in_km/s": 5.11, "shear_sound_speed_of_a_polycrystal_in_km/s": 2.27, "Debye_mean_of_the_sound_speeds_in_km/s": 2.52, "highest_sound_speed_in_any_direction_in_km/s": 5.66, "lowest_sound_speed_in_any_direction_in_km/s": 1.3, "acoustic_impedance_of_a_polycrystal_in_MRayl": 38.2, "Debye_temperature_from_the_elastic_constants_in_K": 294, "least_lattice_thermal_conductivity_at_300_K_by_Cahill's_model_in_W/(m_K)": 0.75, "lattice_thermal_conductivity_at_300_K_by_Slack's_formula_in_W/(m_K)": null}, "structure": {"cell": {"a": 3.307, "b": 9.964, "c": 4.048}, "sites": [["Zr", "4c", 0, 0.1388, 0.25], ["Ni", "4c", 0, 0.4155, 0.25]], "relaxed_in": "optB88-vdW", "starting_structure": "a measured one from the Crystallography Open Database"}, "notes_on_the_results": {"notes": ["Sound, from the elastic constants by VASP's optB88-vdW: in a polycrystal 5.11 km/s lengthwise and 2.27 in shear, from a bulk modulus of 144 GPa, a shear modulus of 38.6 GPa and a density of 7.46 g/cm³. Its acoustic impedance is 38.2 MRayl.", "The three waves' speeds in km/s are 4.98, 2.92 and 1.30 along a; 5.18, 3.24 and 1.30 along b; 5.18, 3.24 and 2.92 along c. Over all directions they range from 1.30 to 5.66.", "Debye temperature: 294 K, from a mean speed of 2.52 km/s, which is over the single crystal's directions and weights the slowest waves most.", "Cahill's model gives 0.75 W/(m K) at 300 K for the conductivity that its lattice would have as a glass, which is roughly the least that it could have.", "In optB88-vdW it is a metal, whose electrons carry and scatter heat, so Slack's estimate is left out."]}, "run_times": {"this_calculation": ["The learned potential PET-OMat, finite-difference Hessian to precondition DFT's relaxation, 6 runs (4 atoms): 9 to 12 s each on 4 vCPUs (Intel Xeon), summing to 60 s.", "VASP, optB88-vdW relaxation in a fixed cell for the elastic constants, 6 runs (4 atoms, 8,712 k-points): from 65 min (3 steps) to 2.1 h (2 steps) on 16 vCPUs, summing to 8.6 h.", "Together these used 137 vCPU-hours."]}}